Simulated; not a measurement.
{"formula": "ErTl", "space_group": "Pm-3m", "property": "plasma frequency and Fermi velocity", "method": {"name": "r²SCAN", "program": "Our DFT code and BoltzTraP2 26.3.1", "known_error": "In our tests on 28 metals, its plasma frequencies missed the measured ones by 13% in the median and were mostly too high, most of all in the magnets Fe and FeSn, at 1.7 and 2.6 times the measured."}, "notes": ["BoltzTraP2 interpolated the bands from 344 irreducible k-points. The sums over the Fermi surface are at 300 K, without spin–orbit coupling. The plasma frequency is Drude's, unscreened. All electrons are taken to have one mean free path λ, which isn't calculated. Correlations that make electrons heavier are left out.", "The remaining notes are on the crystal's structure and ground state.", "A real form can lie above another if it is made at high pressure or temperature. DFT can also misrank two forms, as r²SCAN puts rutile above anatase, and hcp Co above bcc.", "Er is calculated as trivalent, with its 4f electrons held in the core, so their moment and levels are left out. Its PAW file is pslibrary's, regenerated with an added f projector that was set by agreement with VASP.", "The ground state's values with spin–orbit coupling are our DFT code's without it, plus the changes that VASP finds in r²SCAN, since our DFT code can't add it with our PAW files that hold 4f electrons in the core."], "structure": {"cell": {"a": 3.739}, "sites": [["Er", "1a", 0, 0, 0], ["Tl", "1b", 0.5, 0.5, 0.5]], "relaxed_in": "r²SCAN", "starting_structure": "a measured one from the Crystallography Open Database"}, "values": {"plasma_frequency_eV": 4.87, "rms_fermi_velocity_1e5_m_per_s": 5.73, "resistivity_times_mean_free_path_1e-16_ohm_m2": 15.6}, "ground_state": {"method": "r²SCAN", "program": "our DFT code", "energy_above_hull_meV_per_atom": 21, "magnetic_order_without_4f_moments": "none"}, "notes_on_the_results": {"notes": ["On their own k-mesh, these sums have 0.72 states per eV and atom at the Fermi level.", "The remaining notes are on the crystal's structure and ground state.", "The crystal lies 21 meV per atom above another structure of this formula, one built by analogy with a form of ErGa, in space group Cmcm."]}, "run_times": {"this_property": ["Our DFT code, r²SCAN single point with band energies, 5 runs (2 atoms, 864 k-points): from 5 s (bands at 60 k-points) to 9 s (bands at 320 k-points) on 4 vCPUs (AMD EPYC), summing to 38 s.", "BoltzTraP2, band interpolation and Boltzmann transport, 3 runs (2 atoms, 3 bands): from 6 s (60 irreducible k-points) to 11 s (344 irreducible k-points) on 4 vCPUs (AMD EPYC), summing to 24 s.", "Together these used 4.1 vCPU-minutes."]}}